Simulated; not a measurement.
{"formula": "U3Np2P2", "space_group": "C2/m", "property": "relaxed structure and formation energy", "method": {"name": "r²SCAN", "program": "dft", "known_error": "On compounds of Pa to Cm in our tests, with or without rVV10, it missed over 50 measured formation enthalpies by 0.07 to 0.08 eV per atom and 147 volumes by 2.2% on average."}, "notes": ["A learned potential took the relaxation's first steps, and DFT finished it. No distortion of lower symmetry was looked for, except any that an order of spins or orbitals brings, so the crystal may be unstable against one.", "The values with spin–orbit coupling rest on a further run, with no atom moved and the spins started along c. All the others leave it out. With Pa to Cm we haven't tested the coupling's effect on the formation energy against measurement, and it can differ much between functionals and between programs.", "The hull is built from a list of measured and predicted phases of these elements, in the same method. Most of those were relaxed by a learned potential and then loosely by DFT, which in a few left the potential's cell as it was.", "In our tests the cohesive energies of Th to Cm missed by up to 1 eV per atom.", "The states at the Fermi level are averaged over about 0.1 eV.", "A label such as U1 counts that element's sites, in the structure's order.", "Our list of phases has no other structure of this formula, so none was compared.", "A partly filled 5f shell has several states in r²SCAN, and a calculation can end in one that is up to 0.1 eV per atom above the lowest, with another gap and another ranking of the magnetic orders. In our tests, r²SCAN's volumes for metals with moments on uranium, plutonium or americium ran from 6% too small to 15% too large.", "The moments on uranium and neptunium are the spins alone, without the orbital moment, which opposes the spin and is usually as large or larger. The real moments on uranium and neptunium, and their order, may be quite different, and in many such metals they vanish.", "Uranium and neptunium have no stable isotopes, so this crystal is radioactive.", "DFT can miss strong correlation in the 5f bands of uranium and neptunium, so the real states at the Fermi level may be quite different.", "r²SCAN can give a metal moments that are too large, or that the real one lacks, and can choose the wrong order."], "caution": "Some of these results are doubtful; see the notes after them.", "structure": {"cell": {"a": 10.836, "b": 3.78, "c": 6.873, "beta": 101.18}, "sites": [["U", "2a", 0, 0, 0], ["U", "4i", 0.3547, 0, 0.2286], ["Np", "4i", 0.1136, 0, 0.5223], ["P", "4i", 0.3472, 0, 0.7773]], "relaxed_in": "r²SCAN", "before_relaxation": {"source": "a calculated one from the Alexandria database", "left_out_as_compressed": true, "compared_with": "the relaxed cell, which is over 3% larger"}}, "values": {"formation_energy_eV_per_atom": -0.645, "energy_above_hull_meV_per_atom": 212, "cohesive_energy_eV_per_atom": 5.2, "band_gap_eV": 0.0, "states_at_fermi_level_per_eV_per_atom": 0.81, "unenhanced_sommerfeld_coefficient_mJ_per_K2_per_mol_of_atoms": 1.92, "density_g_per_cm3": 15.03, "volume_Å3_per_atom": 19.73, "magnetic_order": "antiferromagnetic", "kind_of_order_is_decided_in_this_method": true, "net_moment_μB_per_formula_unit": 0.0, "formation_energy_with_spin_orbit_eV_per_atom": -0.629, "band_gap_with_spin_orbit_eV": 0.0, "states_at_fermi_level_with_spin_orbit_per_eV_per_atom": 1.41, "dimensions_of_bonding": 3, "is_polar": false, "nearest_neighbours_Å": {"Np–Np": 2.42, "U–Np": 2.53, "U–P": 2.77}, "neighbours": {"U1": "4 P at 2.77 Å, 8 U (4 at 3.08, 2 at 3.78 and 2 at 3.86 Å) and 4 Np (2 at 3.56 and 2 at 3.72 Å)", "U2": "5 Np (2 at 2.53, 1 at 3.60 and 2 at 3.65 Å, the nearest two 97° apart), 4 P (2 at 2.89, 1 at 3.09 and 1 at 3.24 Å) and 2 U at 3.08 Å [1 more P at 3.79 Å]", "Np": "3 Np (1 at 2.42 and 2 at 3.57 Å), 7 U (2 at 2.53 and 5 at 3.56 to 3.72 Å) and 3 P (1 at 2.79 and 2 at 2.89 Å)", "P": "6 U at 2.77 to 3.24 Å and 3 Np (1 at 2.79 and 2 at 2.89 Å)"}, "lowest_mixture_of_other_formulas": [{"formula": "UNp5P6", "space_group": "C2/m", "share_of_atoms": 0.571, "formation_energy_eV_per_atom": -1.498, "structure_is_from": "Alexandria"}, {"formula": "U", "share_of_atoms": 0.381}, {"formula": "Np", "share_of_atoms": 0.048}], "energy_above_that_mixture_meV_per_atom": 212}, "notes_on_the_results": {"notes": ["Through its 4 P, U1 shares edges with 8 U and 2 Np, and corners with 4 U (U–P–U 146°) and 8 Np. Through its 4 P, U2 shares edges with 6 U and 1 Np, and corners with 8 U (U–P–U 82 to 146°) and 10 Np. Through its 3 P, Np shares edges with 2 U and 2 Np, and corners with 14 U and 2 Np (Np–P–Np 82°).", "The formation energy is relative to α-U, α-Np and black P (measured enthalpies usually start from red P or else from white P, which lies higher).", "Spin–orbit coupling's change in the states at the Fermi level is so large that it may come from a sharp peak in the density of states, and is then unreliable."]}, "run_times": {"relaxation_and_ground_state": ["The learned potential PET-OMat, first guess at the structure, which DFT may not use (7 atoms): 8 s on 4 vCPUs (AMD EPYC).", "r²SCAN single point, 8 runs (7 atoms): from 55 s (240 k-points, light settings) to 3.7 min (240 k-points, spin-polarised, light settings) on 4 vCPUs (Intel Xeon), summing to 19 min.", "r²SCAN single point, 14 runs (spin-polarised): from 43 s to 8.0 min (both of those: 14 atoms, 144 k-points, light settings) on 16 vCPUs (Intel Xeon), summing to 49 min.", "r²SCAN relaxation, 5 runs (spin-polarised): from 4.1 min (14 atoms, 160 k-points, 6 steps) to 20 min (14 atoms, 160 k-points, 9 steps) on 16 vCPUs (Intel Xeon), summing to 51 min.", "r²SCAN single point, with its SCF unconverged (14 atoms, 120 k-points, spin-polarised, light settings): 2.6 min on 16 vCPUs (Intel Xeon).", "r²SCAN single point with band energies (14 atoms, 432 k-points, bands at 241 k-points, spin-polarised): 4.1 min on 16 vCPUs (Intel Xeon).", "r²SCAN single point with density of states (14 atoms, 81 k-points, 648-point k-mesh for the density of states, spin-polarised): 2.1 min on 16 vCPUs (Intel Xeon).", "r²SCAN+SOC single point with density of states (14 atoms, 81 k-points, 648-point k-mesh for the density of states): 30 min on 16 vCPUs (Intel Xeon).", "Together these used 38 vCPU-hours."]}}